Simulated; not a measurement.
{"formula": "Ni5Ir", "space_group": "Cmmm", "property": "Bader charges", "method": {"name": "r²SCAN, with Bader's analysis of the density", "program": "our DFT code", "known_error": "In our tests on over 100 crystals, our DFT code's and VASP's mean charges of an element differed by 0.01 e in the median, and by about 0.3 e at most, in perchlorates, where our DFT code's match a calculation with all the electrons."}, "notes": ["Sites are numbered by element in the order of the structure's list, and are given only where an element's atoms differ by 0.05 e or more.", "A Bader charge is not an oxidation state: in a salt it's usually smaller, and in an alloy it also counts how the atoms share the space.", "Our own script averages the atoms' charges, and gives any maximum of the density on a bond between two like atoms of a non-metal or metalloid to those atoms.", "Electrons between the atoms, as in an electride, count as an atom's unless the density has a maximum there.", "The values leave out spin–orbit coupling.", "The remaining notes are on the crystal's structure and ground state.", "The magnetic orders were compared without spin–orbit coupling, which is strong on Ir, and can change which is lowest.", "r²SCAN can give a metal moments that are too large, or that the real one lacks, and can choose the wrong order."], "values": {"mean_charges_e": {"Ni": 0.11, "Ir": -0.53}, "charges_of_unlike_sites_e": {"Ni1": 0.17, "Ni2": 0.09, "Ni3": 0.09}, "mean_basin_volumes_Å3": {"Ni": 10.3, "Ir": 15.9}}, "structure": {"cell": {"a": 3.575, "b": 10.652, "c": 3.554}, "sites": [["Ni", "2a", 0, 0, 0], ["Ni", "4i", 0, 0.3295, 0], ["Ni", "4j", 0, 0.1679, 0.5], ["Ir", "2c", 0.5, 0, 0.5]], "relaxed_in": "r²SCAN", "starting_structure": "a calculated one from the Alexandria database"}, "ground_state": {"method": "r²SCAN", "program": "our DFT code", "energy_above_hull_meV_per_atom": 23, "magnetic_order": "ferromagnetic"}, "notes_on_the_results": {"notes": ["The remaining notes are on the crystal's structure and ground state.", "Another structure of this formula, one from Alexandria in space group C2/m, lies 9 meV per atom below the crystal."]}, "run_times": {"this_property": ["Our DFT code, r²SCAN single point with Bader charges (6 atoms, 1,344 k-points, spin-polarised): 97 s on 4 vCPUs (AMD EPYC)."]}}